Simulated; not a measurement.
{"formula": "UNpNiOs", "space_group": "F-43m", "property": "Bader charges", "method": {"name": "r²SCAN, with Bader's analysis of the density", "program": "our DFT code", "known_error": "In our tests on over 100 crystals, our DFT code's and VASP's mean charges of an element differed by 0.01 e in the median, and by about 0.3 e at most, in perchlorates, where our DFT code's match a calculation with all the electrons."}, "notes": ["A Bader charge is not an oxidation state: in a salt it's usually smaller, and in an alloy it also counts how the atoms share the space.", "Our own script averages the atoms' charges, and gives any maximum of the density on a bond between two like atoms of a non-metal or metalloid to those atoms.", "Electrons between the atoms, as in an electride, count as an atom's unless the density has a maximum there.", "The values leave out spin–orbit coupling.", "The remaining notes are on the crystal's structure and ground state.", "A partly filled 5f shell has several states in r²SCAN, and a calculation can end in one that is up to 0.1 eV per atom above the lowest, with another gap and another ranking of the magnetic orders. In our tests, r²SCAN's volumes for metals with moments on uranium, plutonium or americium ran from 6% too small to 15% too large.", "The ground state's moments on uranium and neptunium are the spins alone, without the orbital moments that spin–orbit coupling brings. The real moments on uranium and neptunium, and their order, may be quite different, and in many such metals they vanish.", "DFT can miss strong correlation in the 5f bands of uranium and neptunium, so the real states at the Fermi level may be quite different.", "r²SCAN can give a metal moments that are too large, or that the real one lacks, and can choose the wrong order."], "structure": {"cell": {"a": 6.366}, "sites": [["U", "4a", 0, 0, 0], ["Np", "4c", 0.25, 0.25, 0.25], ["Ni", "4b", 0.5, 0.5, 0.5], ["Os", "4d", 0.75, 0.75, 0.75]], "relaxed_in": "r²SCAN", "starting_structure": "a calculated one from the Open Quantum Materials Database"}, "values": {"mean_charges_e": {"U": 0.63, "Np": 0.64, "Ni": -0.3, "Os": -0.97}, "mean_basin_volumes_Å3": {"U": 17.2, "Np": 17.3, "Ni": 11.9, "Os": 18.1}}, "ground_state": {"method": "r²SCAN", "program": "our DFT code", "energy_above_hull_meV_per_atom": 0, "magnetic_order": "antiferromagnetic"}, "run_times": {"this_property": ["Our DFT code, r²SCAN single point with Bader charges (8 atoms, 1,728 k-points, spin-polarised): 96 s on 16 vCPUs (Intel Xeon)."]}}